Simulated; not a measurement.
{"formula": "Ca4Mg", "space_group": "C2/m", "property": "orbital make-up of the electronic states", "method": {"name": "r²SCAN, with Löwdin's projections of the states", "program": "our DFT code", "known_error": "In our tests on 61 crystals, our DFT code and VASP agreed within 0.05 eV on a centre and 1 point on a share nine times in ten, but another choice of orbitals often changes a share by 10 to 60% of itself, and typically moves a centre by 0.1 eV, or by 0.3 for an early metal's d and 0.7 for a metal's p."}, "notes": ["Our DFT code projects the states on free atoms' orbitals, made orthogonal by Löwdin's method, and our own script averages over energy, so counts and shares are approximate.", "Densities of states are of both spins, and are converged to about 5%, except beside narrow peaks and in dips. Those at the Fermi level are averaged over about 0.1 eV, so beside a steep edge they take in its tail.", "The rest of the states lies in shells that aren't named, such as most elements' outer s, or in no orbital, as between the atoms. Most metals' empty p shells aren't projected on, so their neighbours' counts and shares take in part of that weight.", "The empty d shell of Ca is projected on for the shares, and not for the counts.", "The d shell of Ca is wide enough to take in part of the neighbours' states, so its weight at the Fermi level can be too high."], "structure": {"cell": {"a": 13.768, "b": 4.017, "c": 9.736, "beta": 134.07}, "sites": [["Ca", "4i", 0.2277, 0, 0.8078], ["Ca", "4i", 0.4204, 0, 0.6449], ["Mg", "2a", 0, 0, 0]], "relaxed_in": "r²SCAN", "starting_structure": "a calculated one from the Alexandria database"}, "values": {"states_at_the_fermi_level_per_eV_per_atom": 1.02, "mean_states_per_eV_per_atom_in_ranges_from_the_fermi_level": {"−1.5 to 0 eV": 0.7, "−0.3 to 0 eV": 0.93, "0 to 0.3 eV": 1.17, "0 to 1.5 eV": 1.16}, "shares_at_the_fermi_level_percent": {"Ca 3d": 65, "the rest": 35}, "states_at_the_fermi_level_per_eV_per_atom_of_its_element": {"Ca 3d": 0.83}}, "ground_state": {"method": "r²SCAN", "program": "our DFT code", "energy_above_hull_meV_per_atom": 24, "magnetic_order": "none"}, "notes_on_the_results": {"notes": ["This analysis names no shell of its elements.", "Within 1.5 eV of the Fermi level the density of states, per eV and atom and averaged over about 0.1 eV, is highest (1.55) at +0.65 eV. Within 1.5 eV of the Fermi level it is lowest (0.47) at −1.40 eV."]}, "run_times": {"this_property": ["Our DFT code, r²SCAN single point with density of states (5 atoms, 10×10×10 k-mesh, 18×18×18 k-mesh for the density of states): 52 s on 16 vCPUs (AMD EPYC)."]}}